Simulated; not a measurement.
{"material": "amorphous Al₅₂Zr₂₁P₁₅Sr₁₂ oxide", "family": "silicate glasses and oxynitrides", "design": {"base": "Al", "second": "Sr", "second_percent": 12, "third": "P", "third_percent": 15, "fourth": "Zr", "fourth_percent": 21, "nitrogen": 0}, "nominal_atomic_percent": {"Al": 19.29, "O": 62.89, "P": 5.57, "Sr": 4.45, "Zr": 7.79}, "method": "One cell of this glass, which learned potentials quenched from the melt and DFT then relaxed. One cell's values scatter about the glass's. Springs kept the hot anions from pairing. So fast a quench leaves more disorder than a real glass has, and the composition may really crystallise or unmix. VASP then calculated the cells in r²SCAN+rVV10 at one k-point, without spin. A cell counts as relaxed if no force is over 0.15 eV/Å. A learned potential proposes how the ions follow a strain or a field, and directions in which it slides are pinned. That can leave one cell's modulus a fifth too high. The moduli are Voigt's averages, an upper bound. Neighbours are counted within 1.32 times the cation's usual distance to its three nearest anions, and their means are over the cations. The mean bond length averages each kind of bond's median. The formation energy is from the elements' crystals and molecules, whose runs had their own cutoff and k-meshes, with no correction. The electrons' responses are plain r²SCAN's. The spectrum is of independent electrons on a finer mesh, with the empty bands raised by HSE06's shift. Tauc's line is fitted where α is 30,000 to 200,000 per cm, and no gap is given where it ends well below the cells' lowest transitions. The index is at 633 nm, from ε∞ in a finite field, with that spectrum's dispersion.", "check_against_measurements": {"summary": "Against measurements on dense films and bulk glasses of oxides and oxynitrides, this method's mean error, and its root-mean-square error in a change, were: density 1% low and 5% (45 cases); Young's modulus 18% low and 21% (29 cases); index 1% high and 3% (34 cases); dielectric constant κ 3% low and 37% (76 cases); Tauc gap 13% low and 23% (31 cases, and 1 with no value). Over amorphous materials of all sorts, they were 1% high and 2% for 50 bond lengths, and 1% high and 13% for 53 coordination numbers. No formation energy or thermal conductivity was compared.", "properties": {"density": {"bar": "met", "least_change_taken_as_resolved": "12%"}, "Young's modulus": {"bar": "missed, with an error in a change of 21% (23% among films), against a bar of 11% and 64% for predicting no change", "least_change_taken_as_resolved": "26%"}, "refractive index": {"bar": "missed, with an error in a change of 4.1% among films, against a bar of 3.5% and 19% for predicting no change", "least_change_taken_as_resolved": "7%"}, "dielectric constant κ": {"bar": "missed, with an error in a change of 37% (45% among films), against a bar of 15% and 90% for predicting no change", "least_change_taken_as_resolved": "45%"}, "Tauc gap": {"bar": "missed, with an error in a change of 23%, against a bar of 9% and 39% for predicting no change", "least_change_taken_as_resolved": "26%"}, "mean bond length": {"bar": "missed, with an error in a change of 2.7% among films, against a bar of 2% and 22% for predicting no change", "least_change_taken_as_resolved": "4%"}, "mean coordination number": {"bar": "missed, with an error in a change of 13% (15% among films), against a bar of 10% and 69% for predicting no change", "least_change_taken_as_resolved": "17%"}}}, "atoms_in_the_cell": {"Al": 20, "O": 64, "P": 6, "Sr": 5, "Zr": 7}, "density_g_per_cm3": 3.787, "youngs_modulus_gpa": 117.998, "mean_coordination": 5.132, "mean_bond_length_angstrom": 2.005, "formation_energy_ev_per_atom": -3.209, "bulk_modulus_gpa": 88.065, "shear_modulus_gpa": 46.213, "failures": [], "structure_from_the_learned_potential": {"cubic_cell_side_angstrom": 10.768, "positions_angstrom": {"Al": [[9.498, 5.343, 7.345], [3.747, 8.815, 7.366], [8.355, 0.835, 9.309], [7.81, 6.255, 9.227], [0.32, 1.882, 8.121], [8.891, 9.958, 4.206], [1.406, 0.278, 3.798], [10.59, 4.973, 2.052], [1.092, 3.008, 10.562], [8.755, 2.616, 3.613], [9.317, 4.093, 10.165], [5.904, 0.646, 8.074], [2.968, 2.4, 2.444], [6.428, 0.993, 3.038], [2.477, 0.477, 6.478], [8.45, 2.181, 6.682], [10.326, 9.995, 6.764], [3.019, 0.367, 9.47], [5.669, 1.813, 10.738], [3.565, 4.289, 0.044]], "O": [[1.923, 10.009, 2.377], [3.147, 6.936, 3.371], [2.117, 7.903, 7.59], [0.044, 4.552, 0.412], [5.229, 0.768, 4.411], [7.899, 6.032, 3.394], [1.438, 5.244, 2.815], [7.53, 4.662, 9.999], [7.482, 7.909, 9.494], [10.419, 2.898, 9.421], [0.221, 1.773, 0.966], [7.21, 10.38, 8.753], [8.735, 10.021, 5.973], [9.039, 0.443, 0.094], [3.704, 5.315, 1.6], [1.827, 1.645, 9.269], [2.817, 9.988, 0.031], [1.707, 1.973, 3.585], [6.978, 2.63, 3.589], [3.733, 5.828, 7.528], [6.285, 0.879, 1.303], [0.306, 6.28, 7.389], [2.229, 4.273, 9.534], [9.721, 9.104, 8.167], [3.591, 0.921, 1.668], [10.592, 10.36, 4.055], [6.011, 5.862, 8.464], [8.573, 3.738, 7.569], [0.759, 0.519, 6.946], [0.994, 3.195, 7.122], [9.274, 2.185, 5.194], [6.66, 1.838, 6.91], [1.695, 6.567, 5.417], [9.874, 6.61, 1.991], [5.048, 3.378, 0.317], [7.21, 10.257, 3.679], [4.774, 0.738, 9.536], [1.887, 7.079, 1.223], [6.981, 1.996, 9.464], [3.378, 4.245, 5.623], [6.912, 8.072, 5.667], [6.291, 4.298, 6.171], [4.628, 7.929, 8.624], [4.358, 9.314, 1.932], [4.32, 3.115, 3.351], [9.28, 5.296, 5.571], [9.557, 5.643, 9.195], [9.762, 3.896, 3.065], [9.025, 1.222, 2.483], [4.666, 3.28, 8.422], [7.578, 7.623, 1.54], [3.557, 1.879, 6.494], [2.438, 3.193, 0.972], [9.338, 1.187, 7.894], [0.281, 8.47, 5.994], [4.159, 8.159, 5.76], [3.013, 10.306, 7.912], [4.083, 5.955, 10.041], [5.387, 10.083, 6.935], [8.12, 6.556, 7.394], [8.709, 2.872, 0.672], [9.046, 8.274, 3.543], [5.529, 5.868, 4.313], [2.501, 10.368, 5.007]], "P": [[2.582, 6.149, 2.187], [8.539, 7.168, 2.587], [1.096, 7.325, 6.603], [9.487, 1.593, 1.052], [4.591, 6.389, 8.693], [3.206, 10.204, 1.527]], "Sr": [[6.105, 4.623, 2.144], [0.797, 8.112, 3.503], [6.328, 9.27, 0.353], [0.631, 3.852, 4.877], [0.988, 6.572, 9.788]], "Zr": [[4.99, 2.766, 5.176], [2.89, 3.674, 7.608], [3.859, 6.189, 5.198], [5.591, 9.558, 5.034], [7.889, 8.71, 7.633], [6.554, 3.753, 8.273], [7.364, 5.975, 5.436]]}}, "structure_relaxed_by_dft": {"cubic_cell_side_angstrom": 10.741, "positions_angstrom": {"Al": [[9.437, 5.368, 7.3], [3.761, 8.805, 7.269], [8.275, 0.801, 9.242], [7.793, 6.295, 9.214], [0.332, 1.779, 8.162], [8.856, 9.954, 4.169], [1.424, 0.288, 3.88], [10.566, 4.968, 2.029], [1.085, 2.926, 10.571], [8.739, 2.626, 3.599], [9.304, 4.081, 10.117], [5.737, 0.639, 7.878], [2.957, 2.461, 2.52], [6.432, 1.014, 2.984], [2.508, 0.468, 6.572], [8.442, 2.168, 6.663], [10.277, 9.926, 6.747], [3.072, 0.275, 9.582], [5.706, 1.848, 10.651], [3.542, 4.257, 0.045]], "O": [[1.992, 9.991, 2.452], [3.143, 6.941, 3.322], [2.106, 7.868, 7.506], [0.057, 4.529, 0.395], [5.219, 0.824, 4.363], [7.851, 6.07, 3.32], [1.437, 5.245, 2.788], [7.531, 4.697, 9.999], [7.395, 7.943, 9.43], [10.406, 2.862, 9.402], [0.189, 1.734, 1.006], [7.075, 10.401, 8.624], [8.701, 9.993, 5.929], [8.982, 0.446, 0.063], [3.69, 5.315, 1.565], [1.781, 1.471, 9.412], [3.285, 9.891, 0.271], [1.717, 1.985, 3.663], [6.962, 2.649, 3.573], [3.719, 5.795, 7.478], [6.26, 0.877, 1.248], [0.334, 6.19, 7.328], [2.222, 4.17, 9.512], [9.607, 9.072, 8.136], [3.653, 0.972, 1.868], [10.58, 10.335, 4.052], [5.97, 5.849, 8.499], [8.581, 3.737, 7.537], [0.778, 0.418, 6.994], [1.082, 3.019, 7.119], [9.263, 2.179, 5.172], [6.641, 1.857, 6.858], [1.666, 6.524, 5.341], [9.839, 6.603, 1.944], [5.039, 3.38, 0.309], [7.169, 10.241, 3.643], [4.779, 0.795, 9.466], [1.879, 7.079, 1.191], [7.035, 2.069, 9.452], [3.353, 4.18, 5.607], [6.826, 8.069, 5.582], [6.255, 4.338, 6.161], [4.598, 7.908, 8.558], [4.488, 9.428, 2.488], [4.324, 3.199, 3.353], [9.228, 5.325, 5.523], [9.533, 5.656, 9.148], [9.755, 3.896, 3.059], [8.942, 1.209, 2.47], [4.69, 3.306, 8.436], [7.567, 7.663, 1.461], [3.676, 1.811, 6.593], [2.424, 3.166, 1.01], [9.31, 1.159, 7.865], [0.226, 8.394, 5.961], [4.116, 8.078, 5.682], [3.009, 10.222, 8.006], [3.975, 5.957, 9.98], [5.238, 10.042, 6.77], [8.047, 6.554, 7.36], [8.685, 2.882, 0.682], [9.017, 8.291, 3.47], [5.497, 5.832, 4.232], [2.565, 10.358, 5.072]], "P": [[2.574, 6.149, 2.152], [8.509, 7.191, 2.517], [1.084, 7.27, 6.543], [9.425, 1.579, 1.039], [4.548, 6.376, 8.653], [3.366, 10.223, 1.798]], "Sr": [[6.108, 4.616, 2.099], [0.769, 8.084, 3.458], [6.2, 9.245, 0.282], [0.611, 3.863, 4.918], [1.024, 6.481, 9.728]], "Zr": [[5.027, 2.792, 5.158], [2.927, 3.638, 7.589], [3.832, 6.136, 5.143], [5.412, 9.542, 4.766], [7.772, 8.718, 7.534], [6.568, 3.777, 8.264], [7.313, 6.017, 5.362]]}}, "run_times": ["melt and quench on the learned potential PET-MAD-S 1.6 (with VASP's single points, to correct its pressure), 6 runs (99 to 103 atoms): 5,131 to 6,832 s each on 4 vCPUs (AMD EPYC, Intel Xeon).", "r²SCAN+rVV10 relaxation in VASP, 6 runs (99 to 103 atoms): 432 to 1,910 s each on 16 vCPUs (AMD EPYC).", "r²SCAN response to a field in VASP, 4 runs (99 to 103 atoms): 690 to 1,632 s each on 16 vCPUs (AMD EPYC, Intel Xeon).", "r²SCAN+rVV10 force constants in VASP, 4 runs (99 to 103 atoms): 387 to 603 s each on 16 vCPUs (AMD EPYC, Intel Xeon).", "r²SCAN+rVV10 elastic constants in VASP, 6 runs (99 to 103 atoms): 519 to 915 s each on 16 vCPUs (AMD EPYC, Intel Xeon).", "HSE06 levels in VASP, 4 runs (99 to 103 atoms): 173 to 269 s each on 16 vCPUs (AMD EPYC).", "r²SCAN optical spectrum in VASP, 4 runs (99 to 103 atoms): 541 to 881 s each on 16 vCPUs (AMD EPYC)."]}